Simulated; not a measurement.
{"formula": "CaZn2WN4", "space_group": "Pmn2_1", "property": "infrared spectrum", "method": {"name": "r²SCAN, from the harmonic vibrations at Γ and the Born charges", "program": "dft", "known_error": "In our tests of r²SCAN on 200 measured infrared and Raman lines of 41 crystals, half of the frequencies were within 1.6% and nine in ten within 7%, soft ones worst, but no intensity was compared with a measurement."}, "notes": ["By symmetry, the optical modes are 10A2, seen in Raman spectra alone; and 13A1 + 9B1 + 13B2, seen in both Raman and infrared spectra.", "Only a few kinds of bond are examined in naming a mode's motion, so it may also stretch others.", "The lines are at their harmonic, transverse frequencies. Stability away from Γ wasn't calculated. Intensities are areas, averaged over directions and for a mole of the formula as it's written. A relative one has the largest as 100, and is null where symmetry forbids the line. Brackets give the direction of the field that is absorbed. Only the main shares of the kinetic energy are given.", "The values leave out spin–orbit coupling.", "The remaining notes are on the crystal's structure and ground state.", "The gap in r²SCAN is typically 20 to 30% too narrow, by our tests."], "caution": "Some of these results are doubtful; see the notes after them.", "structure": {"cell": {"a": 7.142, "b": 5.632, "c": 5.36}, "sites": [["Ca", "2a", 0, 0.1861, 0], ["Zn", "4b", 0.2472, 0.3262, 0.4836], ["W", "2a", 0, 0.8096, 0.4788], ["N", "2a", 0, 0.1388, 0.5475], ["N", "2a", 0, 0.7783, 0.1318], ["N", "4b", 0.2107, 0.6621, 0.6099]], "relaxed_in": "r²SCAN", "starting_structure": "a calculated one from the Alexandria database"}, "values": {"infrared_active_lines": 35, "strongest_line_cm-1": 743, "its_intensity_km_per_mol": 2034, "total_intensity_km_per_mol": 8372, "highest_polar_longitudinal_frequency_cm-1": 914, "lines": [{"frequency_cm-1": 105, "symmetry": "A2", "relative_intensity": null, "raman_active": true, "kinetic_energy": "W 42%, Zn 21%, Ca 20%"}, {"frequency_cm-1": 108, "symmetry": "A2", "relative_intensity": null, "raman_active": true, "kinetic_energy": "Zn 72%"}, {"frequency_cm-1": 116, "symmetry": "A1 (∥ c)", "relative_intensity": 0, "raman_active": true, "kinetic_energy": "Zn 47%, W 38%"}, {"frequency_cm-1": 125, "symmetry": "B2 (∥ b)", "relative_intensity": 0, "raman_active": true, "kinetic_energy": "W 74%"}, {"frequency_cm-1": 136, "symmetry": "B1 (∥ a)", "relative_intensity": 0, "raman_active": true, "kinetic_energy": "Zn 91%"}, {"frequency_cm-1": 138, "symmetry": "A1 (∥ c)", "relative_intensity": 0, "raman_active": true, "kinetic_energy": "Ca 40%, W 35%, Zn 16%"}, {"frequency_cm-1": 142, "symmetry": "A2", "relative_intensity": null, "raman_active": true, "kinetic_energy": "Zn 89%"}, {"frequency_cm-1": 150, "symmetry": "B2 (∥ b)", "relative_intensity": 0, "raman_active": true, "kinetic_energy": "Zn 51%, Ca 43%"}, {"frequency_cm-1": 162, "symmetry": "B1 (∥ a)", "relative_intensity": 3, "raman_active": true, "kinetic_energy": "Zn 63%, W 22%"}, {"frequency_cm-1": 165, "symmetry": "A2", "relative_intensity": null, "raman_active": true, "kinetic_energy": "Zn 95%"}, {"frequency_cm-1": 175, "symmetry": "A1 (∥ c)", "relative_intensity": 0, "raman_active": true, "kinetic_energy": "Zn 79%"}, {"frequency_cm-1": 177, "symmetry": "B2 (∥ b)", "relative_intensity": 7, "raman_active": true, "kinetic_energy": "Zn 67%, W 17%"}, {"frequency_cm-1": 179, "symmetry": "B1 (∥ a)", "relative_intensity": 0, "raman_active": true, "kinetic_energy": "Zn 84%"}, {"frequency_cm-1": 193, "symmetry": "A1 (∥ c)", "relative_intensity": 6, "raman_active": true, "kinetic_energy": "Zn 76%, W 21%"}, {"frequency_cm-1": 203, "symmetry": "B2 (∥ b)", "relative_intensity": 3, "raman_active": true, "kinetic_energy": "Ca 76%"}, {"frequency_cm-1": 203, "symmetry": "A1 (∥ c)", "relative_intensity": 7, "raman_active": true, "kinetic_energy": "Ca 87%"}, {"frequency_cm-1": 209, "symmetry": "B2 (∥ b)", "relative_intensity": 0, "raman_active": true, "kinetic_energy": "Zn 73%, W 15%"}, {"frequency_cm-1": 229, "symmetry": "A1 (∥ c)", "relative_intensity": 2, "raman_active": true, "kinetic_energy": "Ca 41%, Zn 41%"}, {"frequency_cm-1": 239, "symmetry": "A2", "relative_intensity": null, "raman_active": true, "kinetic_energy": "Ca 47%, W 29%, N 19%"}, {"frequency_cm-1": 245, "symmetry": "B2 (∥ b)", "relative_intensity": 1, "raman_active": true, "kinetic_energy": "Zn 49%, Ca 36%"}, {"frequency_cm-1": 256, "symmetry": "B1 (∥ a)", "relative_intensity": 8, "raman_active": true, "kinetic_energy": "Ca 54%, Zn 21%, W 16%"}, {"frequency_cm-1": 331, "symmetry": "B2 (∥ b)", "relative_intensity": 0, "raman_active": true, "kinetic_energy": "N 90%"}, {"frequency_cm-1": 334, "symmetry": "A1 (∥ c)", "relative_intensity": 1, "raman_active": true, "kinetic_energy": "N 92%"}, {"frequency_cm-1": 373, "symmetry": "A2", "relative_intensity": null, "raman_active": true, "kinetic_energy": "N 89%"}, {"frequency_cm-1": 402, "symmetry": "A1 (∥ c)", "relative_intensity": 14, "raman_active": true, "kinetic_energy": "N 94%"}, {"frequency_cm-1": 405, "symmetry": "B2 (∥ b)", "relative_intensity": 11, "raman_active": true, "kinetic_energy": "N 93%"}, {"frequency_cm-1": 410, "symmetry": "B1 (∥ a)", "relative_intensity": 0, "raman_active": true, "kinetic_energy": "N 80%, Ca 17%"}, {"frequency_cm-1": 416, "symmetry": "A2", "relative_intensity": null, "raman_active": true, "kinetic_energy": "N 73%, Ca 26%"}, {"frequency_cm-1": 430, "symmetry": "B1 (∥ a)", "relative_intensity": 17, "raman_active": true, "kinetic_energy": "N 92%"}, {"frequency_cm-1": 463, "symmetry": "A1 (∥ c)", "relative_intensity": 17, "raman_active": true, "kinetic_energy": "N 93%"}, {"frequency_cm-1": 470, "symmetry": "A2", "relative_intensity": null, "raman_active": true, "kinetic_energy": "N 97%"}, {"frequency_cm-1": 474, "symmetry": "B2 (∥ b)", "relative_intensity": 34, "raman_active": true, "kinetic_energy": "N 93%"}, {"frequency_cm-1": 476, "symmetry": "B1 (∥ a)", "relative_intensity": 3, "raman_active": true, "kinetic_energy": "N 99%"}, {"frequency_cm-1": 490, "symmetry": "A1 (∥ c)", "relative_intensity": 1, "raman_active": true, "kinetic_energy": "N 95%"}, {"frequency_cm-1": 501, "symmetry": "A2", "relative_intensity": null, "raman_active": true, "kinetic_energy": "N 95%"}, {"frequency_cm-1": 501, "symmetry": "B1 (∥ a)", "relative_intensity": 4, "raman_active": true, "kinetic_energy": "N 96%"}, {"frequency_cm-1": 507, "symmetry": "B2 (∥ b)", "relative_intensity": 3, "raman_active": true, "kinetic_energy": "N 95%"}, {"frequency_cm-1": 699, "symmetry": "A1 (∥ c)", "relative_intensity": 8, "raman_active": true, "kinetic_energy": "N 92%", "motion": "stretches W–N"}, {"frequency_cm-1": 722, "symmetry": "A1 (∥ c)", "relative_intensity": 88, "raman_active": true, "kinetic_energy": "N 92%", "motion": "stretches W–N"}, {"frequency_cm-1": 742, "symmetry": "B2 (∥ b)", "relative_intensity": 61, "raman_active": true, "kinetic_energy": "N 92%", "motion": "stretches W–N"}, {"frequency_cm-1": 743, "symmetry": "B1 (∥ a)", "relative_intensity": 100, "raman_active": true, "kinetic_energy": "N 91%", "motion": "stretches W–N"}, {"frequency_cm-1": 766, "symmetry": "B2 (∥ b)", "relative_intensity": 8, "raman_active": true, "kinetic_energy": "N 93%", "motion": "stretches W–N"}, {"frequency_cm-1": 799, "symmetry": "A2", "relative_intensity": null, "raman_active": true, "kinetic_energy": "N 92%", "motion": "stretches W–N"}, {"frequency_cm-1": 911, "symmetry": "B2 (∥ b)", "relative_intensity": 2, "raman_active": true, "kinetic_energy": "N 99%", "motion": "stretches W–N"}, {"frequency_cm-1": 911, "symmetry": "A1 (∥ c)", "relative_intensity": 0, "raman_active": true, "kinetic_energy": "N 100%", "motion": "stretches W–N"}]}, "ground_state": {"method": "r²SCAN", "program": "dft", "energy_above_hull_meV_per_atom": 4, "magnetic_order": "none"}, "notes_on_the_results": {"notes": ["The second strongest line, at 722 cm⁻¹, is 88% as strong as the strongest, so a small error could make them change places.", "The Born charges, as means over directions and each element's atoms, are 2.49 for Ca, 2.20 for Zn, 3.61 for W and −2.63 for N. A line's dipole needn't follow from the mean Born charges, since their principal values run from −4.57 to −1.38 for N."]}, "run_times": {"this_property": ["r²SCAN DFPT Γ-point phonons, permittivity and Born charges with their ground state (16 atoms, 48 k-points, further k-points of its own for the field's response): 39 s on 16 vCPUs (AMD EPYC)."]}}